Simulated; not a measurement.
{"series": "Permittivity and gap: anatase TiO₂ with 1 Sr for Ti in 16 formula units, made neutral, in the lowest arrangement found, stress-free", "what_changes": "what makes it neutral", "about": "These values are gathered from the members' own records, and the series may have further members that aren't given here. A pair of members is compared in the methods that have both. The methods disagree on it if two put it in opposite orders, each by more than any stated margin, and it's otherwise too close to tell if one is within that margin. Signs are counted likewise. A percentage is null where the mean size is within the margin. Agreement between methods doesn't show that they're right.", "quantities": [{"quantity": "1000 over the mean static permittivity", "methods_and_checks": ["DFT in VASP at 0 K, in small ordered cells, from structures that the learned potential PET-MAD proposed. Each functional has its own relaxations. A ferroelectric cell's permittivity is that of one frozen domain. So a dopant or strain that makes it more polar can lower it here, and yet raise it at room temperature, by bringing the Curie point nearer. No such permittivity has a check against measurements. Of the checks against measurements that bear on such cells, r²SCAN+rVV10 passed 1 and missed 3, as the members' records say. It missed the check of changes with doping and alloying. A doped cell is one arrangement in one shape of cell, either of which can decide the sign of a change."], "members": [{"member": "1 O vacancy", "note": "By formal charges, its ions' shifts give a polarisation in µC/cm² of 6.8 in r²SCAN+rVV10, 6.7 in PBEsol and 6.7 in the LDA. Its own record lists a doubt.", "r²SCAN+rVV10": 24.2, "PBEsol": 21.5, "LDA": 27.9}, {"member": "2 F for O", "r²SCAN+rVV10": 24.7, "PBEsol": 23.0, "LDA": 27.0}, {"member": "2 Ta for Ti", "note": "By formal charges, its ions' shifts give a polarisation in µC/cm² of 1.8 in r²SCAN+rVV10, 1.7 in PBEsol and 1.8 in the LDA.", "r²SCAN+rVV10": 24.5, "PBEsol": 22.6, "LDA": 25.2}, {"member": "2 interstitial H", "note": "By formal charges, its ions' shifts give a polarisation in µC/cm² of 2.7 in r²SCAN+rVV10, 2.7 in PBEsol and 2.1 in the LDA.", "r²SCAN+rVV10": 26.4, "PBEsol": 24.9, "LDA": 28.8}], "agreement": {"margin": 0.4, "all methods": {"on_each_member's_sign": {"agree": 4, "disagree": 0}, "on_each_pair's_order": {"agree": 3, "disagree": 2, "too_close_to_tell": 1}}, "PBEsol against r²SCAN+rVV10": {"on_each_member's_sign": {"agree": 4, "disagree": 0}, "on_each_pair's_order": {"agree": 4, "disagree": 0, "too_close_to_tell": 2}, "mean_difference": -1.95, "mean_absolute_difference_as_percent_of_the_mean_size": 7.8, "mean_absolute_difference_in_changes_between_members_as_percent_of_their_mean_size": 55.9}, "LDA against r²SCAN+rVV10": {"on_each_member's_sign": {"agree": 4, "disagree": 0}, "on_each_pair's_order": {"agree": 3, "disagree": 1, "too_close_to_tell": 2}, "mean_difference": 2.28, "mean_absolute_difference_as_percent_of_the_mean_size": 9.1, "mean_absolute_difference_in_changes_between_members_as_percent_of_their_mean_size": 133.8}}}, {"quantity": "the permittivity between fields of ±1 MV/cm along the most polarisable axis", "methods_and_checks": ["DFT in VASP at 0 K, in small ordered cells, from structures that the learned potential PET-MAD proposed. Each functional has its own relaxations. Of the checks against measurements that bear on such cells, r²SCAN+rVV10 passed none and missed 1, as the members' records say. A doped cell is one arrangement in one shape of cell, either of which can decide the sign of a change."], "members": [{"member": "1 O vacancy", "note": "Its own record lists a doubt.", "r²SCAN+rVV10": 58.2, "PBEsol": 65.3, "LDA": 48.3}, {"member": "2 F for O", "r²SCAN+rVV10": 48.0, "PBEsol": 51.6, "LDA": 43.1}, {"member": "2 Ta for Ti", "r²SCAN+rVV10": 48.0, "PBEsol": 52.2, "LDA": 47.6}, {"member": "2 interstitial H", "r²SCAN+rVV10": 43.3, "PBEsol": 45.7, "LDA": 39.2}], "agreement": {"margin": 1.4, "all methods": {"on_each_member's_sign": {"agree": 4, "disagree": 0}, "on_each_pair's_order": {"agree": 4, "disagree": 0, "too_close_to_tell": 2}}, "PBEsol against r²SCAN+rVV10": {"on_each_member's_sign": {"agree": 4, "disagree": 0}, "on_each_pair's_order": {"agree": 5, "disagree": 0, "too_close_to_tell": 1}, "mean_difference": 4.33, "mean_absolute_difference_as_percent_of_the_mean_size": 8.8, "mean_absolute_difference_in_changes_between_members_as_percent_of_their_mean_size": 32.9}, "LDA against r²SCAN+rVV10": {"on_each_member's_sign": {"agree": 4, "disagree": 0}, "on_each_pair's_order": {"agree": 4, "disagree": 0, "too_close_to_tell": 2}, "mean_difference": -4.82, "mean_absolute_difference_as_percent_of_the_mean_size": 9.8, "mean_absolute_difference_in_changes_between_members_as_percent_of_their_mean_size": 65.5}}}, {"quantity": "the gap, in eV", "methods_and_checks": ["DFT in VASP at 0 K, in small ordered cells, from structures that the learned potential PET-MAD proposed. Each functional has its own relaxations, but for the hybrids and any G₀W₀, which are on the r²SCAN+rVV10 structures. Of the checks against measurements that bear on such cells, HSE06 passed 1 and missed none, as the members' records say. A doped cell is one arrangement in one shape of cell, either of which can decide the sign of a change."], "members": [{"member": "1 O vacancy", "note": "Its own record lists a doubt.", "r²SCAN+rVV10": 2.39, "PBEsol": 2.0, "LDA": 1.95, "HSE06": 3.52, "dielectric-dependent hybrid": 3.5}, {"member": "2 F for O", "r²SCAN+rVV10": 2.53, "PBEsol": 2.14, "LDA": 2.12, "HSE06": 3.7, "dielectric-dependent hybrid": 3.64}, {"member": "2 Ta for Ti", "r²SCAN+rVV10": 2.23, "PBEsol": 1.84, "LDA": 1.8, "HSE06": 3.36, "dielectric-dependent hybrid": 3.33}, {"member": "2 interstitial H", "r²SCAN+rVV10": 2.47, "PBEsol": 2.08, "LDA": 2.11, "HSE06": 3.66, "dielectric-dependent hybrid": 3.58}], "agreement": {"margin": 0.02, "all methods": {"on_each_member's_sign": {"agree": 4, "disagree": 0}, "on_each_pair's_order": {"agree": 5, "disagree": 0, "too_close_to_tell": 1}}, "PBEsol against r²SCAN+rVV10": {"on_each_member's_sign": {"agree": 4, "disagree": 0}, "on_each_pair's_order": {"agree": 6, "disagree": 0}, "mean_difference": -0.39, "mean_absolute_difference_as_percent_of_the_mean_size": 16.2, "mean_absolute_difference_in_changes_between_members_as_percent_of_their_mean_size": 0.0}, "LDA against r²SCAN+rVV10": {"on_each_member's_sign": {"agree": 4, "disagree": 0}, "on_each_pair's_order": {"agree": 5, "disagree": 0, "too_close_to_tell": 1}, "mean_difference": -0.41, "mean_absolute_difference_as_percent_of_the_mean_size": 17.0, "mean_absolute_difference_in_changes_between_members_as_percent_of_their_mean_size": 26.5}, "HSE06 against r²SCAN+rVV10": {"on_each_member's_sign": {"agree": 4, "disagree": 0}, "on_each_pair's_order": {"agree": 6, "disagree": 0}, "mean_difference": 1.16, "mean_absolute_difference_as_percent_of_the_mean_size": 48.0, "mean_absolute_difference_in_changes_between_members_as_percent_of_their_mean_size": 22.4}, "dielectric-dependent hybrid against r²SCAN+rVV10": {"on_each_member's_sign": {"agree": 4, "disagree": 0}, "on_each_pair's_order": {"agree": 6, "disagree": 0}, "mean_difference": 1.11, "mean_absolute_difference_as_percent_of_the_mean_size": 46.0, "mean_absolute_difference_in_changes_between_members_as_percent_of_their_mean_size": 3.1}}}]}